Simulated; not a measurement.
{"subject": "Diffusion of one Al adatom on monolayer WS₂ under 1.5% of biaxial tension", "series": ["Adatoms on monolayer WS₂ under 1.5% of biaxial tension, in which the adatom changes", "Al adatoms on monolayer WS₂, under strain, in which the biaxial strain changes"], "substrate": "The cell has W₁₆S₃₂ and one adatom, in 12.87 × 12.87 Å at 60°, and is 18.6 Å high. The sheet is free-standing, with no atom held, and its unstrained r²SCAN+rVV10 lattice constant is 3.170 Å. The clean slab was relaxed in each semilocal method, also from one random shake, which found nothing lower by over 0.02 eV.", "method": {"r²SCAN+rVV10": "Plane-wave PAW in the DFT code, with a cutoff of 450 eV (the middle of a smooth one), 2 × 2 k-points centred on Γ, Gaussian smearing of 0.01 eV extrapolated to zero, and a dipole correction. Spin is collinear, with a free moment. Each site and saddle is converged to 0.03 eV/Å on DFT's own forces, and each saddle's DFT curvature along its path is negative or nearly zero, unless a doubt says otherwise. Forces had an SCF tolerance of 1e-6 eV an atom, which is looser than the default. Each energy had the default, and the program's search for lower electronic states.", "rev-vdW-DF2": "Converged in the same way at its own lattice constant (+0.1%), with a cutoff of 420 eV. Its points began at r²SCAN+rVV10's, and it had no search of its own for other sites or paths.", "PBEsol": "Converged in the same way at its own lattice constant (-0.8%), with a cutoff of 420 eV. Its points began at r²SCAN+rVV10's, and it had no search of its own for other sites or paths.", "HSE06+D3(BJ)": "Single points on r²SCAN+rVV10's structures, at 420 eV, with the search for lower electronic states. D3 has its published weights, under which its coefficients can jump along a path, so the barriers are HSE06's without it. Only each route's highest saddle was repeated.", "search": "The learned potential PET-MAD-S v1.6.0, corrected to this case's 34 r²SCAN+rVV10 points, proposed the structures. From 6 unlike places it found 2 sites and traced 2 paths between sites. Exchange with the surface's atoms isn't covered. Every energy here is DFT's, but which sites a saddle joins, and the stability of each point in other directions, rest on that corrected potential.", "left_out": "The energies have no zero-point or thermal part, and no spin–orbit coupling. The cell is neutral, and the surface has no defects but those named."}, "known_errors": ["Against 87 measured barriers on flat faces, mostly of metals, r²SCAN+rVV10's median error is 26% (0.08 eV), more often too high than too low, which misses our mark of 20%. Between cases that share an adatom or a substrate and differ by over 0.1 eV, it has the right order in 169 of 186 pairs, with a mean error of 47% of the mean difference. The measurements have errors too, and those of different laboratories sometimes differ severalfold. Only 9 of them aren't on metals (Ge(001), Si(001), TiO2(110), graphene), and there the median error is 31% (0.09 eV), or 26% in PBEsol.", "Against 26 measured adsorption energies of metal atoms, nearly all on metals, r²SCAN+rVV10's median error is 26% (0.53 eV; always guessing the measured median gives 15%), and it binds too strongly in 21. That misses our mark of 10%.", "A harder search from other starts, begun on another potential, was made for 10 random cases of this sort. It changed 1 of 8 barriers by over 0.03 eV (+0.03 eV), and 1 more had a value in only one of the searches. Rearranged structures are only met by chance, and it met one over 0.1 eV below the usual search's lowest in none of those cases. In one its lowest site was 0.4 eV (15%) higher.", "In 5 random cases on sheets, a wider cell changed barriers by a mean of 0.01 eV (2% of their mean size) and at most 0.02 eV, and adsorption energies by a mean of 0.03 eV (1% of their mean size) and at most 0.08 eV. In 1 case the larger cell gave no barrier."], "meanings": "An adsorption energy is from the clean slab and the free atom, and is negative where the atom binds. A barrier for hopping is the highest saddle on the lowest route that was found from the adatom's lowest site to a copy of it, less that site's energy. A structure counts as rearranged, and not as a site, if an atom of the slab has left its place, or if the adatom lies over 2 Å below where it would touch the slab from above (by covalent radii).", "doubts": ["Some of these results are doubtful; see the notes after them."], "energies_eV": {"barrier for hopping, in the easiest direction": {"r²SCAN+rVV10": 0.255, "rev-vdW-DF2": 0.181, "PBEsol": 0.202, "HSE06": 0.263}, "adsorption energy": {"r²SCAN+rVV10": -1.217, "rev-vdW-DF2": -1.209, "PBEsol": -1.316, "HSE06+D3(BJ)": -1.372}}, "agreement_between_methods": ["The barrier for hopping spans 0.082 eV among these 4 methods, or 36% of their mean size.", "The adsorption energy spans 0.163 eV among these 4 methods, or 13% of their mean size.", "They agree on the sign of each energy that more than one of them gives."], "rates_per_second": {"about": "At 25, 100, 250 and 400 °C, for crossing one copy of that saddle from the site that its barrier counts from, by transition-state theory with no tunnelling or recrossing. Every method takes r²SCAN+rVV10's prefactors, which treat the adatom alone, on a held slab, as a quantum harmonic oscillator. The prefactors haven't been checked against measurements, and an error of 0.1 eV in a barrier changes a rate 49-fold at 25 °C and 5.6-fold at 400 °C.", "hopping, in the easiest direction": {"prefactor": "7.0e12, 6.9e12, 6.9e12, 6.8e12 (from vibrations of 4.0, 4.0 and 5.7 THz at the site, and 2.9 and 4.7 THz across the saddle)", "r²SCAN+rVV10": "3.4e8, 2.5e9, 2.4e10, 8.4e10", "rev-vdW-DF2": "6.1e9, 2.5e10, 1.2e11, 3.0e11", "PBEsol": "2.7e9, 1.3e10, 7.8e10, 2.1e11", "HSE06": "2.5e8, 1.9e9, 2.0e10, 7.3e10", "fastest_over_slowest": "24, 13, 6.2, 4.1"}}, "routes_in_r²SCAN+rVV10": {"barrier for hopping, in the easiest direction": "Routes of this height span the whole plane. On the corrected potential one of them has 2 moves, of 1.9 and 1.8 Å, and advances by (-1.6, 2.8) Å."}, "sites_and_saddles_in_r²SCAN+rVV10": {"lowest site": {"place": "the site above W", "nearest_neighbours_A": "1 S at 2.59, 2 S at 2.60, 1 W at 3.31", "height_over_the_clean_slab's_outermost_atom_A": 1.78, "most_displaced_atom_of_the_slab": "S, by 0.04 Å", "adatom's_Bader_charge_e": 0.97, "adatom's_Hirshfeld_moment_muB": 0.0, "cell's_moment_muB": 1.0, "atoms_around_the_adatom_A": "Al 0.00 0.00 0.00; S 1.64 0.95 -1.78; S -1.64 0.95 -1.78; S 0.00 -1.89 -1.77; W 0.00 0.00 -3.31; S 0.00 3.74 -1.77; S 3.24 -1.87 -1.77; S -3.24 -1.87 -1.77"}, "saddle of the hop": {"energy_over_the_lowest_site_eV": 0.255, "place": "0.2 Å from a hexagon's centre", "nearest_neighbours_A": "1 S at 2.60, 1 S at 2.65, 1 S at 2.80, 1 W at 3.86", "height_over_the_clean_slab's_outermost_atom_A": 1.93, "most_displaced_atom_of_the_slab": "W, by 0.04 Å", "adatom's_Bader_charge_e": 0.89, "adatom's_Hirshfeld_moment_muB": 0.08, "cell's_moment_muB": 1.0, "adatom's_rough_share_of_the_motion_along_the_path": 0.92, "atoms_around_the_adatom_A": "Al 0.00 0.00 0.00; S 1.41 -1.00 -1.94; S -0.20 1.80 -1.93; S -1.79 -0.98 -1.92; W 1.43 0.88 -3.48; W -0.21 -1.93 -3.48; W -1.81 0.87 -3.48; S 3.04 1.80 -1.93"}, "other site 1": {"energy_over_the_lowest_site_eV": 0.246, "place": "a hexagon's centre", "nearest_neighbours_A": "3 S at 2.65, 3 W at 3.90", "height_over_the_clean_slab's_outermost_atom_A": 1.88, "most_displaced_atom_of_the_slab": "W, by 0.03 Å", "adatom's_Bader_charge_e": 0.95, "adatom's_Hirshfeld_moment_muB": 0.01, "cell's_moment_muB": 1.0, "atoms_around_the_adatom_A": "Al 0.00 0.00 0.00; S 1.62 -0.93 -1.88; S -1.62 -0.93 -1.88; S 0.00 1.87 -1.88; W 0.00 -1.87 -3.42; W 1.62 0.94 -3.42; W -1.62 0.94 -3.42; S 0.00 -3.72 -1.88; S -3.23 1.86 -1.88; S 3.23 1.86 -1.88"}}, "clean_surface": {"band_edges_on_a_Γ_centred_3x3_mesh_from_the_vacuum_eV": {"r²SCAN+rVV10": [-5.85, -4.26], "HSE06+D3(BJ)": [-6.06, -4.08]}, "the_same_at_the_k_points_of_the_adatom's_runs,_which_can_miss_the_edges": {"r²SCAN+rVV10": [-5.85, -3.97], "HSE06+D3(BJ)": [-6.06, -3.77]}}, "free_atom": {"moment_muB": {"r²SCAN+rVV10": 1.0, "rev-vdW-DF2": 1.0, "PBEsol": 1.0, "HSE06+D3(BJ)": 1.0}}, "notes_on_the_results": {"doubts": ["In r²SCAN+rVV10 the lowest site, saddle of the hop and other site 1 have partly filled or nearly touching levels, so the energy and moment there may depend on the cell and the k-mesh, and no polaron was sought.", "For the saddle of the hop, the program warned in rev-vdW-DF2 that it couldn't confirm the electronic state as the lowest.", "For the saddle of the hop, the program warned in HSE06+D3(BJ) that D3's coefficients switch near this geometry, which affects the adsorption energy.", "For the lowest site and saddle of the hop, the program warned in HSE06+D3(BJ) of excitonic instability.", "For the lowest site, the program warned in HSE06+D3(BJ) that the state's uneven filling of the k-points may be an artefact of exact exchange.", "In HSE06+D3(BJ) the lowest site and saddle of the hop have partly filled or nearly touching levels, so the energy and moment there may depend on the cell and the k-mesh, and no polaron was sought."]}, "run_times": ["r²SCAN+rVV10 scan of a sheet's lattice constant in the DFT code (3 atoms): 13 s on 8 vCPUs (AMD EPYC).", "r²SCAN+rVV10 relaxation of a clean slab (48 atoms): 109 s on 16 vCPUs (AMD EPYC).", "search for sites and paths on the learned potential PET-MAD-S v1.6.0 (49 atoms): 56 s on 8 vCPUs (Intel Xeon).", "r²SCAN+rVV10 single points that steer the search in the DFT code, 4 runs (49 atoms): 13 to 32 s each on one H100.", "search for sites and paths on the learned potential PET-MAD-S v1.6.0, corrected to the DFT points so far, 3 runs (49 atoms): 78 to 163 s each on 8 vCPUs (AMD EPYC, Intel Xeon).", "r²SCAN+rVV10 points that settle a minimum, and its search for lower states, in the DFT code, 2 runs (49 atoms): 52 to 78 s each on one H100.", "r²SCAN+rVV10 points that settle a saddle, and its search for lower states, in the DFT code (49 atoms): 86 s on one H100.", "r²SCAN+rVV10 single point of a clean slab, with the search for lower states, in the DFT code (48 atoms): 109 s on 16 vCPUs (AMD EPYC).", "r²SCAN+rVV10 states of a free atom in the DFT code (1 atoms): 222 s on 8 vCPUs (AMD EPYC).", "r²SCAN+rVV10 single point of a clean slab, for its band edges, in the DFT code (48 atoms): 9 s on one H200.", "r²SCAN+rVV10 single points for the adatom's vibrations in the DFT code, 2 runs (49 atoms): 24 to 41 s each on one H100.", "rev-vdW-DF2 scan of a sheet's lattice constant in the DFT code (3 atoms): 23 s on 8 vCPUs (AMD EPYC).", "rev-vdW-DF2 relaxation of a clean slab, 2 runs (48 atoms): 16 to 61 s each on 16 vCPUs (AMD EPYC).", "rev-vdW-DF2 single point of a clean slab, with the search for lower states, in the DFT code (48 atoms): 30 s on 16 vCPUs (AMD EPYC).", "rev-vdW-DF2 states of a free atom in the DFT code (1 atoms): 147 s on 8 vCPUs (AMD EPYC).", "rev-vdW-DF2 points that settle a minimum, and its search for lower states, in the DFT code, 2 runs (49 atoms): 26 to 64 s each on one H100.", "rev-vdW-DF2 points that settle a saddle, and its search for lower states, in the DFT code (49 atoms): 48 s on one H100.", "PBEsol scan of a sheet's lattice constant in the DFT code (3 atoms): 12 s on 8 vCPUs (AMD EPYC).", "PBEsol relaxation of a clean slab, 2 runs (48 atoms): 7 to 35 s each on 16 vCPUs (AMD EPYC).", "PBEsol single point of a clean slab, with the search for lower states, in the DFT code (48 atoms): 26 s on 16 vCPUs (AMD EPYC).", "PBEsol states of a free atom in the DFT code (1 atoms): 65 s on 8 vCPUs (AMD EPYC).", "PBEsol points that settle a minimum, and its search for lower states, in the DFT code, 2 runs (49 atoms): 49 to 59 s each on one H100.", "PBEsol points that settle a saddle, and its search for lower states, in the DFT code (49 atoms): 91 s on one H100.", "HSE06+D3(BJ) single point of a clean slab, with the search for lower states, in the DFT code (48 atoms): 28 s on one H200.", "HSE06+D3(BJ) states of a free atom in the DFT code (1 atoms): 56 s on 8 vCPUs (AMD EPYC).", "HSE06+D3(BJ) single point of a clean slab, for its band edges, in the DFT code (48 atoms): 9 s on one H200.", "HSE06+D3(BJ) single points, with the search for lower states, in the DFT code (49 atoms): 76 s on one H100."]}